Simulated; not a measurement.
{"formula": "Ba2Y2CuPtO8", "space_group": "Pnma", "property": "effective masses", "method": {"name": "r²SCAN without spin–orbit coupling or phonons, as the bare bands' conductivity masses, averaged over each edge's carriers at 300 K", "program": "The DFT code and BoltzTraP2 26.3.1", "known_error": "We have no test on magnets or on bands as narrow as its electrons' and holes', whose masses depend strongly on the functional, and whose real carriers often hop as small polarons."}, "notes": ["A carrier's mass is the harmonic mean over directions.", "The distance to the next band is the least at one k-point, among the states within 0.1 eV of the edge.", "The masses are averaged over magnetic domains.", "Spin–orbit coupling on its heavy atoms can change the masses markedly.", "The moments are held in their order, which a real crystal may have lost at 300 K. Another order, even of nearly the same energy, can halve or double a heavy mass.", "Values are capped at 50 mₑ. A heavier mass is only rough, and the interpolation's noise can make it far too light.", "The remaining notes are on the crystal's structure and ground state.", "r²SCAN can choose the wrong magnetic order, or give one to a crystal that really has none."], "caution": "Some of these results are doubtful; see the notes after them.", "values": {"electron_mass_mₑ": 31, "electron_masses_by_direction_mₑ": {"along b": 13, "along a": "over 50", "along c": "over 50"}, "electron_density_of_states_mass_mₑ": 13, "effective_density_of_conduction_states_at_300_K_per_cm3": 1.1e+21, "distance_to_the_next_conduction_band_of_its_spin_eV": 0.0, "hole_mass_mₑ": 8.6, "hole_masses_by_direction_mₑ": {"along b": 3.0, "along a": "over 50", "along c": "over 50"}, "hole_density_of_states_mass_mₑ": 10, "effective_density_of_valence_states_at_300_K_per_cm3": 8.4e+20, "distance_to_the_next_valence_band_of_its_spin_eV": 0.0}, "structure": {"cell": {"a": 13.211, "b": 5.681, "c": 10.332}, "sites": [["Ba", "4c", 0.0767, 0.25, 0.0902], ["Ba", "4c", 0.293, 0.25, 0.8118], ["Y", "4c", 0.0834, 0.25, 0.4847], ["Y", "4c", 0.3576, 0.25, 0.187], ["Cu", "4c", 0.0397, 0.25, 0.7668], ["Pt", "4c", 0.3066, 0.25, 0.4663], ["O", "4c", 0.2045, 0.25, 0.3138], ["O", "4c", 0.4118, 0.25, 0.6077], ["O", "8d", 0.0074, 0.0083, 0.6371], ["O", "8d", 0.1134, 0.5061, 0.8617], ["O", "8d", 0.2182, 0.0098, 0.5556]], "relaxed_in": "r²SCAN", "starting_structure": "a measured one from the Crystallography Open Database"}, "ground_state": {"method": "r²SCAN", "program": "dft", "energy_above_hull_meV_per_atom": 0, "magnetic_order": "antiferromagnetic", "kind_of_order_is_decided_in_this_method": false}, "notes_on_the_results": {"notes": ["Electrons: 12.7 mₑ along b, 100 along a and 150 along c, with a harmonic mean of 31.4. Their density-of-states mass, with all bands and valleys, is 12.6 mₑ. At the edge's own wavevector, the next band of its spin lies 0.03 eV higher. Among the states within 0.1 eV of the edge, that vertical distance falls to zero.", "Holes: 2.99 mₑ along b, 110 along a and 140 along c, with a harmonic mean of 8.57. Their density-of-states mass, with all bands and valleys, is 10.4 mₑ. At the edge's own wavevector, the next band of its spin lies 0.01 eV lower. Among the states within 0.1 eV of the edge, that vertical distance falls to zero.", "The gap of these bands, 0.92 eV, is well under HSE06's, 2.79, but HSE06 can overstate the gaps of such compounds, so either may be the nearer.", "The magnetic cell is twice as large as the crystal's primitive cell. That folds the bands, so the next band can be the same one, brought from another wavevector.", "The remaining notes are on the crystal's structure and ground state.", "The magnetic order is undecided, since the lowest states are too close to rank with confidence.", "Without a U, the gap in r²SCAN of a compound with moments on an open d shell can be several times too narrow."]}, "run_times": {"this_property": ["r²SCAN single point with band energies, 9 runs (112 atoms, 32 k-points, spin-polarised): from 3.2 min (bands at 1 k-point) to 15 min (bands at 108 k-points) on 16 vCPUs (AMD EPYC), summing to 93 min.", "BoltzTraP2, band interpolation and Boltzmann transport (112 atoms, 56 bands, 72 irreducible k-points): 6 s on 4 vCPUs (Intel Xeon).", "Together these used 25 vCPU-hours."]}}